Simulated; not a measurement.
{"formula": "Pb2SeI2", "space_group": "R-3m", "property": "band gap", "method": {"name": "HSE06, without phonons or spin–orbit coupling, but for the values that name the coupling", "program": "dft", "known_error": "In our tests on ten halides of Tl or Pb, HSE06 without spin–orbit coupling missed the measured gap by 0.3 eV on average, either way."}, "notes": ["The change that spin–orbit coupling makes to the gap is from HSE06 made self-consistent with it.", "In our tests on five halides of Tl or Pb, HSE06's gap with the coupling was 0.4 to 1.0 eV narrower than the measured one."], "values": {"band_gap_eV": 1.86, "gap_type": "direct", "valence_top_at": "Γ", "conduction_bottom_at": "Γ", "least_direct_gap_eV": 1.86, "band_gap_with_spin_orbit_eV": 1.15, "least_direct_gap_with_spin_orbit_eV": 1.15}, "structure": {"cell": {"a": 4.444, "c": 31.991}, "sites": [["Pb", "6c", 0, 0, 0.3872], ["Se", "3a", 0, 0, 0], ["I", "6c", 0, 0, 0.2185]], "relaxed_in": "r²SCAN+rVV10", "starting_structure": "a calculated one, made by putting other elements into a structure from the Materials Project or the Crystallography Open Database and relaxing it with the learned potential PET-OMat"}, "ground_state": {"method": "r²SCAN+rVV10", "program": "dft", "energy_above_hull_meV_per_atom": 8, "band_gap_eV": 1.61, "band_gap_with_spin_orbit_eV": 0.92, "magnetic_order": "none"}, "run_times": {"this_property": ["HSE06 single point with band energies (5 atoms, 50 k-points, bands at 2 k-points): 9 s on 16 vCPUs (Intel Xeon 6975P-C).", "HSE06 single point (5 atoms, 25 k-points): 7 s on 16 vCPUs (AMD EPYC).", "HSE06+SOC single point (5 atoms, 25 k-points): 20 s on 16 vCPUs (AMD EPYC).", "Together these used 9.6 vCPU-minutes."]}}